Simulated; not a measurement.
{"step": "C2H2* → 2 CH*", "covered_by": "I*, 4 in the cell, or 4.0 a nm²", "face": "Rh(111)", "about": "Part of a network of reactions for the thermal atomic layer deposition of Rh on itself. The slab was cut from the crystal at rev-vdW-DF2's lattice (a = 3.811 Å), and is 6.6 Å thick, with its lowest 50% of atoms held. In rev-vdW-DF2's tests of this slab with Cl, CO and an adatom, a finer k-mesh than the energies' moved an energy of adsorption by up to 0.01 eV (0.6%), a wider cell (where the site was the same) by 0.04 eV (2.1%), and more held layers by 0.06 eV (3.0%), where the percentages are of those energies' mean size. The clean slab has no moment in rev-vdW-DF2, but r²SCAN+rVV10 has a magnetic state that is 3 meV an atom lower, which isn't used.", "method": "Plane-wave PAW DFT in our DFT code. rev-vdW-DF2 made the structures and vibrations, from starts that learned potentials proposed, and r²SCAN+rVV10, optB88-vdW and RPBE are single points on those structures. optB88-vdW is close kin to rev-vdW-DF2, so their agreement shows little. RPBE has no dispersion, so it binds large fragments too weakly, to the slab and to each other. A star marks what is adsorbed. Energies are electronic, with no zero-point energy unless they say so. PET-MAD ran with D3 dispersion. The slab is Rh64, with its lowest 32 atoms held, in a cell of 1.01 nm² by 22.5 Å, with a dipole correction. Its k-mesh is 2×2 shifted for structures and 3×3 shifted for energies, which are extrapolated from a Gaussian smearing of 0.2 eV. Each energy had a search for lower electronic states. rev-vdW-DF2's also tested for a magnet, and the other methods have spin only where it found one. In a bond or a structure the slab's atoms are marked (s) and the layer's (l), and z is from the slab's highest atom under the layer alone. Atoms count as bonded within 1.22 times the sum of their covalent radii plus 0.1 Å, and hollows of different stacking aren't told apart. Wavenumbers are with the slab held still, so by the reduced mass the stretch of a bond to one of its atoms is too low, by up to about half where that atom is much the lighter. The layer is held still too, so the stretch of a heavy atom's bond to one of its light atoms can be several times too low. The layer's copies are spectators, and whatever the equation names is added to them. Every structure has that same count, which stay whole on the slab but are arranged anew, and its energy is taken against the layer alone, as its own search arranged it, which needn't be the lowest way. What is added can squeeze the spectators into the rest of a small cell, which can cost more than on a wide face at this coverage. Only a metal atom that is added, bare or in a complex, may bond to spectators, and not if one of its ligands is their like. Any other bond to one counts as another species, and so as another step. Whether such a layer would form, or last at a process's temperature, isn't tested here. Each reactant and product is at its lowest found, in a cell of its own with the whole layer.", "the_layer_alone_in_rev-vdW-DF2": {"copies_by_their_bonds": {"I to 3 Rh": 4}}, "search": "The learned potential PET-MAD began 18 scans and 40 guesses with the bonds half made, tried tops in 112 further arrangements of the spectators, and refined the lowest. DFT tried 3 of its lowest paths, and a lower one may exist. Moves between sites, of the spectators too, are taken to be faster than the step.", "known_errors": ["Against 15 barriers of small molecules on Ru, Rh, Ir and NiAl, derived from measurements (three are those of functionals that match molecular beams, one of them RPBE), the mean absolute error was 0.41 eV (46% of the mean size) in rev-vdW-DF2, 0.50 (55%) in r²SCAN+rVV10, 0.35 (39%) in optB88-vdW and 0.16 (18%) in RPBE. On average rev-vdW-DF2 put the 7 from the gas 0.56 eV (77%) too low, the 5 splittings on the surface 0.29 eV (31%) too low and the 3 recombinations 0.28 eV (22%) too high. In rev-vdW-DF2, 29 differences between them of over 0.2 eV (0.87 on average) were 58% off, and 86% had the right sign. So rev-vdW-DF2 missed our pass mark (0.2 eV and 25%, with differences under 50% off and 85% right in sign). RPBE met it. Trends between faces are barely tested. No measured case had a halogen, a precursor or a large ligand, or was on Mo or a silicide.", "That check is of clean faces. Among spectators only two values were checked, water's binding among O on Ru and CO's barrier to burning among O on Rh (with 0.44 of a layer, against the measured 0.5), and the mean absolute error was 0.18 eV (20% of the mean size) in rev-vdW-DF2, 0.33 (37%) in r²SCAN+rVV10, 0.18 (21%) in optB88-vdW and 0.27 (30%) in RPBE. These are too few for a pass.", "A lower arrangement may exist. A fragment that is no step's reactant has seldom had such a start.", "Of 161 random states and tops on covered faces, a search twice as long from another seed found one lower by over 0.1 eV for 29 (18%), by 1.12 eV at most, and only a higher one for 25. It found one for 1 of the 2 that had none.", "In 14 random cases with no spin in the narrower cells, VASP's r²SCAN+rVV10 gave the saddles' heights over their two ends within 0.008 eV of this program's on average (1.0% of their mean size), and 0.04 eV at worst."], "outcome": "On the lowest proposed path DFT couldn't converge this step's saddle, so the barrier is only an estimate, which may be too high or too low. The top is no stationary point: DFT relaxed it with its reacting coordinates held where PET-MAD's path was highest, and with springs on any other bond within the adsorbate that was about to part. ", "top_above_the_reactants_eV": {"clean": {"rev-vdW-DF2": 0.68, "r²SCAN+rVV10": 0.65, "optB88-vdW": 0.73, "RPBE": 0.72}}, "top_above_the_free_molecule_eV": {"clean": {"rev-vdW-DF2": -2.18, "r²SCAN+rVV10": -2.5, "optB88-vdW": -1.98, "RPBE": -1.37}}, "top_above_the_products_eV": {"clean": {"rev-vdW-DF2": 1.14, "r²SCAN+rVV10": 1.21, "optB88-vdW": 1.13, "RPBE": 1.13}}, "reaction_energy_eV": {"covered": {"rev-vdW-DF2": -0.48, "r²SCAN+rVV10": -0.58, "optB88-vdW": -0.4, "RPBE": -0.44, "range": "0.18 eV, 38% of their mean size (0.18 eV without RPBE)", "signs": "agree"}, "clean": {"rev-vdW-DF2": -0.46, "r²SCAN+rVV10": -0.57, "optB88-vdW": -0.4, "RPBE": -0.4}}, "in_rev-vdW-DF2": {"apart": {"C2H2*": "C to 2 Rh (×2)", "CH*": "C to 3 Rh"}, "at_the_top": {"bonds_to_the_slab_Å": {"C1–Rh(s)": [1.91, 2.0, 2.03], "C3–Rh(s)": [1.87, 1.95, 2.42]}, "own_bonds_Å": {"C1–H2": 1.1, "C3–H4": 1.1}, "bader_charge_e": -0.48, "bader_charges_e": {"C1": -0.31, "H2": 0.07, "C3": -0.31, "H4": 0.08}, "work_function_eV": {"the_layer_alone": 4.45, "with_it": 4.36}, "wavenumbers_cm-1": "239i 371 472 553 612 633 709 751 818 844 2972 2988", "to_the_nearest_spectators_Å": ["C3–I(l) 3.65", "C1–I(l) 3.96", "C3–I(l) 4.09"], "structure_Å": "C1 0.00 0.00 1.34; H2 -0.06 0.08 2.44; C3 -0.45 -2.29 1.34; H4 -0.41 -2.32 2.44; Rh(s) -1.30 -1.00 0.15; Rh(s) 1.36 -1.04 0.31; Rh(s) 0.09 1.36 0.01; Rh(s) 0.12 -3.45 -0.01; I(l) 3.07 -1.96 2.27; I(l) -2.59 2.87 2.18; I(l) -3.99 -4.15 2.18"}}, "notes": ["On the clean face, the C–C distance is already 2.11 Å in the minimum before the saddle, which is past what counts as a bond."], "doubts": ["The barrier to getting through the layer from the gas has no estimate here, and may be what limits this step."], "run_times": ["a search for a fragment's layers with the learned potential PET-MAD (74 atoms): 710 s on 16 vCPUs (AMD EPYC).", "anneals by molecular dynamics, and relaxations with a learned potential, and not DFT (68 atoms): 116 s on one shared H100.", "relaxations with a learned potential, and not DFT (68 atoms): 1 s on one shared H100.", "rev-vdW-DF2 relaxation of a slab in our DFT code, 5 runs (68 atoms): 39 to 87 s each on 16 vCPUs (AMD EPYC, Intel Xeon).", "rev-vdW-DF2 single point on a slab in our DFT code, with a search for lower electronic states, 3 runs (68 to 72 atoms): 21 to 333 s each on 16 vCPUs (AMD EPYC).", "a search for a fragment's poses with the learned potential PET-MAD (68 atoms): 91 s on 16 vCPUs (AMD EPYC).", "a search for a step's saddles with the learned potential PET-MAD, 3 runs (68 to 72 atoms): 241 to 570 s each on 16 vCPUs (AMD EPYC).", "a search for a fragment's poses among spectators with the learned potential PET-MAD (72 atoms): 163 s on 16 vCPUs (Intel Xeon).", "rev-vdW-DF2 search for a saddle and its ends in our DFT code, with the learned potential PET-MAD choosing the steps (72 atoms): 1,841 s on 16 vCPUs (AMD EPYC).", "r²SCAN+rVV10 single point on a slab in our DFT code, with a search for lower electronic states, 2 runs (68 to 72 atoms): 128 to 202 s each on 16 vCPUs (AMD EPYC, Intel Xeon).", "optB88-vdW single point on a slab in our DFT code, with a search for lower electronic states, 2 runs (68 to 72 atoms): 70 to 200 s each on 16 vCPUs (AMD EPYC, Intel Xeon).", "RPBE single point on a slab in our DFT code, with a search for lower electronic states, 2 runs (68 to 72 atoms): 33 to 53 s each on 16 vCPUs (AMD EPYC, Intel Xeon).", "rev-vdW-DF2 force constants of an adsorbate by finite differences in our DFT code (72 atoms): 655 s on 16 vCPUs (Intel Xeon)."]}